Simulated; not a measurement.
{"formula": "Mg3CdTe4", "space_group": "P-43m", "property": "a dopant's or impurity's charge states, levels and formation energy", "of": {"defect": "Zn on Cd's site"}, "series": ["Guests on Cd's site in Mg3CdTe4 (P-43m)", "Zn on Cd's site in different crystals"], "results": {"r²SCAN+rVV10": {"method": {"name": "r²SCAN+rVV10 supercell at one k-point, searched from several starting structures in PBEsol, corrected for its size, and set against HSE06's band edges, with the energies of the states that are stable or nearly so from a larger supercell of 96 atoms", "program": "VASP 6.6.1 for the supercells and the alignment of the band edges, and our DFT code for the host's permittivities, gap in HSE06 and competing phases, with our own scripts for the search, the relaxations and the size correction", "known_error": "As it's run here, against 16 measured levels of s and p elements on a site (12 in Si or Ge), this method was 0.09 eV off on average, or 7% of the gap (34% at worst), where guessing mid-gap is 31% off. That passed our mark. It gave no value for 2 more. The tests of the method as it's run here weren't blind: the calculation, and our rules for which values count, were refined after results on those cases had been seen, though nothing was fitted to them. Formation energies were checked only for 8 interstitial 3d metals in Si, and were 0.43 eV (16%) from measured ones on average, and mostly too low.", "formation_energies": "They are VASP's, all shifted by under 0.01 eV, which is our DFT code's difference from it on single points at a charge of 0, each with its own elements. That is because VASP's PAW files here are lighter."}, "values": {"host_band_gap_in_HSE06_eV": 2.75, "stable_charges": [0], "transition_levels": [], "formation_energy_with_fermi_level_at_valence_band_top_eV": {"+2": 0.7, "0": 0.12}, "formation_energy_with_fermi_level_in_mid_gap_eV": 0.12, "growth_for_these_energies": {"favours_the_defect": "most", "chemical_potentials_from_elements_at_0_K_eV": {"Zn": -0.04, "Cd": 0.0}, "in_equilibrium_with": ["solid CdTe from the Materials Project", "solid ZnTe from the Materials Project"]}}, "bader_charges": {"method": "Bader's partition of r²SCAN+rVV10's density in our DFT code, on VASP's structures and spins, in units of e. They are usually much smaller than formal charges.", "by_the_cell's_charge": {"0": {"guest": 0.64, "atom_that_it_replaces": 0.62, "nearest_neighbours": [{"element": "Te", "count": 4, "mean_charge": -1.36, "in_the_perfect_crystal": -1.36}]}}}, "second_code": {"method": "Our DFT code repeated the stable states in r²SCAN+rVV10 as single points on VASP's structures and spins, with its own PAW files and its own energies of the elements. It then searched each for a lower electronic state, with the spin free and the atoms held. The structures, the band edges, any change in a larger supercell and any hydrogen-like estimate are taken from the first calculation, so those aren't checked.", "formation_energy_from_the_elements_in_mid_gap": {"VASP_eV": 0.09, "dft_eV": 0.08}, "search_by_charge": {"0": "It found no state more than 0.05 eV lower."}}}, "HSE06": {"method": {"name": "HSE06 supercell at one k-point, with the atoms relaxed from where r²SCAN+rVV10 left them after a search in PBEsol, and corrected for its size, with r²SCAN+rVV10's changes of energy in a larger supercell of 96 atoms", "program": "Our DFT code, after the semilocal runs in VASP 6.6.1, with our own scripts for the search, the relaxations and the size correction", "known_error": "As it's run here, against 18 measured levels of s and p elements on a site (13 in Si or Ge), this method was 0.08 eV off on average, or 9% of the gap (36% at worst), and mostly too high, where guessing mid-gap is 32% off. That passed our mark. The tests of the method as it's run here weren't blind: the calculation, and our rules for which values count, were refined after results on those cases had been seen, though nothing was fitted to them."}, "values": {"host_band_gap_eV": 2.75, "stable_charges": [0], "transition_levels": []}}, "DD-RSH-CAM": {"method": {"name": "DD-RSH-CAM supercell at one k-point, with the atoms relaxed from where r²SCAN+rVV10 left them after a search in PBEsol, and corrected for its size, with r²SCAN+rVV10's changes of energy in a larger supercell of 96 atoms", "program": "Our DFT code, after the semilocal runs in VASP 6.6.1, with our own scripts for the search, the relaxations and the size correction", "known_error": "As it's run here, against 16 measured levels of s and p elements on a site (13 in Si or Ge), this method was 0.10 eV off on average, or 10% of the gap (42% at worst), and mostly too high, where guessing mid-gap is 31% off. That passed our mark. It gave no value for 2 more. The tests of the method as it's run here weren't blind: the calculation, and our rules for which values count, were refined after results on those cases had been seen, though nothing was fitted to them."}, "values": {"host_band_gap_eV": 3.36, "stable_charges": [2, 0], "further_charges_may_be_stable": true, "transition_levels": [{"charges": "+2/0", "above_valence_band_eV": 0.05, "below_conduction_band_eV": 3.3}]}}}, "agreement": "The functionals r²SCAN+rVV10, HSE06 and DD-RSH-CAM disagree on whether this defect can turn positive (a donor level): in r²SCAN+rVV10 and HSE06 it is stable at a charge of 0; in DD-RSH-CAM at +2 and 0. A level counts here however deep it is, and needn't dope the crystal. Further charges may be stable in DD-RSH-CAM. No level has a value in two of them. These results aren't independent: the hybrids start from r²SCAN+rVV10's structures and spins, or from each other's, and try no other charge, and r²SCAN+rVV10 takes HSE06's band edges.", "formation_energy_from_the_elements_in_mid_gap": {"about": "The guest comes from its element at 0 K, and any atom that it replaces returns to its own, so no compound limits their chemical potentials. The Fermi level is in the middle of HSE06's gap, and each method has its own lowest charge there. The elements have r²SCAN's structures and magnetic orders in each method, but for weak moments and moves worth under 0.05 eV, and any change that r²SCAN found in a larger supercell is added in each. Unless it's noted otherwise, the r²SCAN and rev-vdW-DF2 values are VASP's, shifted by our DFT code's difference from it on single points in r²SCAN. The HSE06 value comes from the same code and supercells as its levels, with no dispersion forces. The rev-vdW-DF2 value comes from single points in VASP on r²SCAN's structures and spins, at each charge within 0.5 eV of the lowest in r²SCAN. HSE06's and rev-vdW-DF2's formation energies haven't been checked against measurements.", "r²SCAN+rVV10": {"program": "VASP, shifted towards our DFT code", "charge": 0, "energy_eV": 0.08}, "HSE06": {"program": "our DFT code", "charge": 0, "energy_eV": -0.01, "by_charge_with_fermi_level_at_valence_band_top_eV": {"0": -0.01}}, "rev-vdW-DF2": {"program": "VASP, shifted towards our DFT code", "charge": 0, "energy_eV": -0.03}, "agreement": {"on_the_sign": "too near zero to tell", "spread_eV": 0.11}}, "explaining_quantities": {"about": "These are for the first supercell, and the charges that came out stable, except those whose energy is only an estimate. Each functional relaxes from the last one's structure, and stops once it's predicted to gain under 8 meV more (16 in r²SCAN, after its first step), so distances may be a few hundredths of an Å off its own minimum, or still the last one's. One k-point can split bonds that should be equal, by as much as 6% for a soft centre in a narrow gap, and so a splitting of that size doesn't show a real distortion. A guest's move off its site may be false too. Orbitals are Kohn–Sham ones at the supercell's one k-point, which misses the band edges, and count from that functional's own valence-band top with no correction for the cell's charge, so they aren't transition levels. The nearest atoms needn't all be bonded.", "host_band_edges_on_r²SCAN+rVV10's_structure_with_the_mean_potentials_aligned": {"r²SCAN+rVV10": {"valence_band_top_eV": 0.0, "conduction_band_bottom_eV": 2.4}, "HSE06": {"valence_band_top_eV": -0.29, "conduction_band_bottom_eV": 2.46}}, "host_static_permittivity_in_r²SCAN_principal_values": [7.9, 7.9, 7.9], "r²SCAN+rVV10": {"moments_and_shares": "within VASP's atomic spheres", "nearest_atoms_of_the_replaced_atom_Å": {"Te": [2.83, 2.83, 2.83, 2.83]}, "by_charge": {"0": {"no_atom_moved_in_this_functional": true, "nearest_atoms_Å": {"Te": [2.67, 2.68, 2.68, 2.68]}, "guest_off_its_site_Å": 0.02, "largest_move_of_a_host_atom_Å": 0.16, "the_cell's_moment_μB": 0, "highest_filled_orbital": {"eV": -0.26, "percent_on_the_guest": 1}, "lowest_empty_orbital": {"eV": 3.09, "percent_on_the_guest": 10}}}}, "HSE06": {"moments_and_shares": "Hirshfeld's and Voronoi's, in our DFT code", "nearest_atoms_of_the_replaced_atom_Å": {"Te": [2.83, 2.83, 2.83, 2.83]}, "by_charge": {"0": {"no_atom_moved_in_this_functional": true, "nearest_atoms_Å": {"Te": [2.67, 2.68, 2.68, 2.68]}, "guest_off_its_site_Å": 0.02, "largest_move_of_a_host_atom_Å": 0.16, "the_cell's_moment_μB": 0, "highest_filled_orbital": {"eV": -0.28, "percent_on_the_guest": 0}, "lowest_empty_orbital": {"eV": 3.55, "percent_on_the_guest": 6}}}}, "DD-RSH-CAM": {"moments_and_shares": "Hirshfeld's and Voronoi's, in our DFT code", "nearest_atoms_of_the_replaced_atom_Å": {"Te": [2.84, 2.84, 2.84, 2.84]}, "by_charge": {"+2": {"nearest_atoms_Å": {"Te": [2.58, 2.58, 2.8, 2.81]}, "guest_off_its_site_Å": 0.54, "largest_move_of_a_host_atom_Å": 0.97, "the_cell's_moment_μB": 0, "highest_filled_orbital": {"eV": -0.35, "percent_on_the_guest": 0}, "lowest_empty_orbital": {"eV": 2.49, "percent_on_the_guest": 1}}, "0": {"nearest_atoms_Å": {"Te": [2.7, 2.7, 2.71, 2.7]}, "guest_off_its_site_Å": 0.01, "largest_move_of_a_host_atom_Å": 0.14, "the_cell's_moment_μB": 0, "highest_filled_orbital": {"eV": -0.29, "percent_on_the_guest": 0}, "lowest_empty_orbital": {"eV": 4.2, "percent_on_the_guest": 6}}}}}, "structure": {"host": {"relaxed_in": "r²SCAN+rVV10", "relaxed_by": "our DFT code", "cell": {"a": 6.458}, "sites": [["Mg", "3c", 0, 0.5, 0.5], ["Cd", "1a", 0, 0, 0], ["Te", "4e", 0.2529, 0.2529, 0.2529]], "starting_structure": "an ordered model of a disordered alloy, made by putting other elements into a structure from the Materials Project or the Crystallography Open Database and relaxing it with the learned potential PET-OMat"}, "defect_in_r²SCAN+rVV10": {"supercell_vectors_Å": [[6.458, -6.458, 6.458], [6.458, -6.458, -6.458], [6.458, 12.917, 0.0]], "the_16_nearest_atoms_from_the_guest_by_charge_Å": {"0": [["Te", -1.54, -1.54, 1.54], ["Te", -1.54, 1.55, -1.55], ["Te", 1.55, -1.55, -1.55], ["Te", 1.56, 1.55, 1.54], ["Mg", 0.01, -3.2, 3.18], ["Mg", -3.2, 0.01, 3.18], ["Mg", -3.19, -3.19, -0.01], ["Mg", 0.0, 3.21, 3.18], ["Mg", -3.19, 0.01, -3.21], ["Mg", 3.21, 0.0, 3.19], ["Mg", 0.0, -3.19, -3.21], ["Mg", 3.19, 0.0, -3.21], ["Mg", 0.0, 3.2, -3.21], ["Mg", -3.19, 3.21, -0.01], ["Mg", 3.2, -3.21, -0.01], ["Mg", 3.21, 3.21, -0.01]]}}}, "notes": {"on all the methods": ["Charges from +2 to −2 were calculated, in a supercell of 48 atoms whose images lie 11.2 Å apart. There, at one mean-value k-point, away from Γ, VASP relaxed 21 defect structures with PBEsol, and then, with r²SCAN+rVV10, the best at each charge that the defect held. A relaxation stops, often at its first step in the second functional, once it is predicted to gain under 4 meV more in the first or 8 meV in the second (16 after its first step), and that gain is counted. One that runs out of steps may have up to 50 meV left. The size correction (after Kumagai and Oba) uses a static permittivity of 7.9. Of the structures in PBEsol, 4 began from random distortions, at a charge of 0. Where PBEsol left other forms near the best there, the lowest few were relaxed in r²SCAN+rVV10 too. Last, one in PBEsol began from the best structure of a nearby charge. That stage found no clearly lower state that is counted.", "An electron that might trap itself beside it wasn't sought.", "Only the nearest neighbours are listed, so longer bonds may be left out.", "Every value leaves out spin–orbit coupling, which in r²SCAN+rVV10 narrows the host's gap by 0.26 eV (11%).", "The host was relaxed with its symmetry kept. On a coarser k-mesh that both codes took, VASP's gap with the supercell's PAW files differs from our DFT code's in HSE06 by −0.081 eV (−3.0%), and in DD-RSH-CAM by −0.085 eV (−2.5%). The conduction-band bottom is set by our DFT code's gap, so depths below it from VASP's cells would change by as much against VASP's own.", "DD-RSH-CAM's share of exact exchange comes from the electronic permittivity in r²SCAN, and wasn't made self-consistent. Fitted to the screening in the random-phase approximation on r²SCAN's bands, its inverse range is 1.11 Å⁻¹.", "The search can still miss a lower structure. In 91 settled defects of a random sample, twelve further random starting structures at each charge that they held lowered the least energy at some Fermi level by over 0.1 eV in 11, in r²SCAN's first supercell. The median of those falls was 0.4 eV (17% of the gap), and the largest 1.9 eV. Counting unstable charges too, 27 of 424 states fell by over 0.1 eV. This record's values include no such further random structures.", "To scale any error here, 0.1 eV is 3.6% of this crystal's gap in HSE06. The tests and other runs of ours that the methods' notes cite mostly used earlier builds of the programs."], "on r²SCAN+rVV10": ["Aligned by the mean electrostatic potential, HSE06's valence-band top lies 0.29 eV below r²SCAN+rVV10's, and its conduction-band bottom 0.06 eV above r²SCAN+rVV10's, whose gap is 2.40 eV with the supercell's settings. Unless it is said below, a deep level stays put while those edges move, so its depth changes by that edge's shift.", "With r²SCAN+rVV10, VASP also relaxed the states that are stable or nearly so in a larger supercell, of 96 atoms whose images lie 15.8 Å apart, and corrected them likewise. That changed their energies by 0.00 eV at 0. The results include those changes, while the structures are the first cell's. Any other charge takes the change of the nearest one that was repeated. Counting from the valence-band top, the first cell alone gave no level in the gap.", "The defect is neutral at every Fermi level, with no level in the gap. No positive state was found to be stable in the gap (though the crossing (+2/0) lies only 0.29 eV inside the valence band).", "At a charge of 0, it has 4 Te at 2.68 Å, where Cd had 4 Te at 2.83 Å.", "At a charge of +2 it or the atoms near it can rearrange, but the best such structure that was found misses being stable by 0.58 eV where it comes nearest: it has 4 Te at 2.57 to 2.78 Å, where Cd had 4 Te at 2.83 Å, and lies 0.5 Å off the site, and 2 Te atoms have moved 0.9 Å off their sites, and two Te have formed a bond of 2.83 Å.", "These energies put the crystal 1 meV per atom above its competing phases of other formulas, which is within the functional's error, so it is taken as level with them, which narrows the chemical potentials' range or fixes them.", "HSE06 often makes so wide a gap too narrow, by a few tenths of an eV or, in the widest, by over 2 eV, so levels may lie further from one edge or both than is given, and one just inside the true gap may be missed. The edges' error also passes into the formation energies of charged states, and of those with a shallow or localised carrier.", "The chemical potentials rest on energies at 0 K in r²SCAN+rVV10, by our DFT code, of the elements, the host and any competing phases, each relaxed within its symmetry and searched for lower magnetic states in small cells. Those phases were picked from lists of known and predicted crystals by earlier calculations and learned potentials' estimates, so one may have been missed. Unmeasured cells that seem to be only the host with a little of the guest weren't counted.", "The formation energy depends only on the difference between the two chemical potentials, and other pairs may give the same."], "on HSE06": ["Our DFT code then relaxed the perfect cell and two of the defect's structures in HSE06, on the same lattice but without dispersion forces. The perfect cell's atoms hardly moved. The valence-band top and the gap of 2.75 eV are HSE06's by our DFT code for the crystal's own cell, whose atoms were relaxed likewise, but on a k-mesh and with its symmetry kept. That hardly changed the gap.", "At each structure's end our DFT code searched for a lower electronic state, with the net spin free. The atoms were held in that search, so it can miss a state that is lower only once they have moved. For the states that count it found none more than 0.03 eV lower.", "With r²SCAN+rVV10, VASP also relaxed the states that are stable or nearly so in a larger supercell, of 96 atoms whose images lie 15.8 Å apart, and corrected them likewise. That changed their energies by 0.00 eV at 0. HSE06 wasn't run in that cell, and its energies at those charges are given the same changes. Any other charge takes the change of the nearest one that was repeated.", "The defect is neutral at every Fermi level, with no level found in the gap. No positive state was found to be stable in the gap (though the crossing (+2/0) lies only 0.22 eV inside the valence band). No negative state was found to be stable in the gap.", "Counting from the valence-band top, the study from r²SCAN+rVV10's energies, in the same gap, has no level in the gap.", "At a charge of 0, it has 4 Te at 2.68 Å, where Cd had 4 Te at 2.83 Å.", "At a charge of +2 it can rearrange, but the best such structure that was found misses being stable by 0.45 eV where it comes nearest: it has 4 Te at 2.56 to 2.79 Å, where Cd had 4 Te at 2.83 Å, and lies 0.5 Å off the site, and 2 Te atoms have moved 1.0 Å off their sites, and two Te have formed a bond of 2.75 Å.", "The defect's own relaxation in HSE06 gained 0.01 eV at +2 and 0.00 eV at 0.", "HSE06 often makes so wide a gap too narrow, by a few tenths of an eV or, in the widest, by over 2 eV, so levels may lie further from one edge or both than is given, and one just inside the true gap may be missed."], "on DD-RSH-CAM": ["Our DFT code then relaxed the perfect cell and two of the defect's structures in DD-RSH-CAM, on the same lattice but without dispersion forces. The perfect cell's atoms moved by up to 0.01 Å, which gained 0.00 eV, and the defect's structures were given the same moves beforehand. The valence-band top and the gap of 3.36 eV are DD-RSH-CAM's by our DFT code for the crystal's own cell, whose atoms were relaxed likewise, but on a k-mesh and with its symmetry kept. That narrowed the gap by 0.01 eV. DD-RSH-CAM's share of exact exchange falls from 100% at short range to 18% at long range, which is the inverse of the crystal's electronic permittivity, and is half way between at 0.4 Å.", "At each structure's end our DFT code searched for a lower electronic state, with the net spin free. The atoms were held in that search, so it can miss a state that is lower only once they have moved. For the states that count it found none more than 0.03 eV lower.", "With r²SCAN+rVV10, VASP also relaxed the states that are stable or nearly so in a larger supercell, of 96 atoms whose images lie 15.8 Å apart, and corrected them likewise. That changed their energies by 0.00 eV at 0. DD-RSH-CAM wasn't run in that cell, and its energies at those charges are given the same changes. Any other charge takes the change of the nearest one that was repeated.", "As the Fermi level rises through the gap, the defect's charge goes from +2 to 0. (+2/0) lies 0.05 eV above the valence-band top and 3.30 eV below the conduction-band bottom. It takes more than one electron at once, and there the charge +1 lies at most 0.05 eV higher (which is what a free hole adds to the charge of 0), so the size of any negative U isn't known. No negative state was found to be stable in the gap.", "Counting from the valence-band top, the study from r²SCAN+rVV10's energies, in HSE06's gap of 2.8 eV, has no level in the gap.", "At a charge of 0, it has 4 Te at 2.70 Å, where Cd had 4 Te at 2.84 Å. At a charge of +2, it has 4 Te at 2.58 to 2.81 Å, where Cd had 4 Te at 2.84 Å, and lies 0.5 Å off the site, and 2 Te atoms have moved 1.0 Å off their sites, and two Te have formed a bond of 2.78 Å.", "The defect's own relaxation in DD-RSH-CAM gained 0.02 eV at +2 and 0.00 eV at 0.", "That near the valence-band top, and at so high a charge, (+2/0) may not lie in the gap at all, given the error of the correction for the cell's size.", "This Zn has no valence electron left to give once the defect's charge is 0, so at +2 the further holes are on the host's atoms."]}, "run_times": ["HSE06 single point, with a search for lower states, in our DFT code (48 atoms): 160 s on 8 vCPUs (AMD EPYC).", "HSE06 relaxation, with a search for lower states, in our DFT code, 3 runs (48 atoms): 78 to 434 s each on 8 vCPUs (AMD EPYC, Intel Xeon).", "HSE06 band edges of the host in our DFT code (8 atoms): 6 s on 16 vCPUs (AMD EPYC).", "HSE06 relaxation of the host's own cell in our DFT code (8 atoms): 12 s on 8 vCPUs (Intel Xeon).", "HSE06 band edges of the host in our DFT code (8 atoms): 13 s on 8 vCPUs (Intel Xeon).", "DD-RSH-CAM single point, with a search for lower states, in our DFT code (48 atoms): 216 s on 8 vCPUs (AMD EPYC).", "DD-RSH-CAM relaxation, with a search for lower states, in our DFT code, 3 runs (48 atoms): 153 to 687 s each on 8 vCPUs (AMD EPYC, Intel Xeon).", "DD-RSH-CAM band edges of the host in our DFT code (8 atoms): 9 s on 16 vCPUs (AMD EPYC).", "DD-RSH-CAM relaxation of the host's own cell in our DFT code (8 atoms): 51 s on 8 vCPUs (Intel Xeon).", "DD-RSH-CAM band edges of the host in our DFT code (8 atoms): 52 s on 8 vCPUs (Intel Xeon).", "HSE06 single point of a reference in our DFT code, 2 runs (2 atoms): 15 to 17 s each on 8 vCPUs (AMD EPYC).", "r²SCAN+rVV10 single point, with a search for lower states, in our DFT code, 2 runs (48 atoms): 89 to 113 s each on 8 vCPUs (Intel Xeon).", "r²SCAN+rVV10 single point of a reference in our DFT code, 2 runs (2 atoms): 4 s each on 8 vCPUs (AMD EPYC)."]}